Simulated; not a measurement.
{"formula": "NaW2O5(AsO4)", "space_group": "P2_12_12_1", "property": "point defect", "of": {"defect": "Si on As's site"}, "method": {"name": "r²SCAN supercell at one k-point, searched from several starting structures in PBEsol, corrected for its size, and set against HSE06's band edges", "program": "VASP 6.6.1, with our DFT code for the band edges and the permittivity, and pydefect 0.10.1 for the correction", "known_error": "Twenty-four acceptors' levels were 0.26 eV from measured ones on average, and mostly too deep; formation energies were 0.5 eV off for Schottky and Frenkel pairs, nearly all in halides, and a like calculation of neutral oxygen vacancies was 0.8 eV off."}, "notes": ["Charges from +1 to −1 were calculated, in a supercell of 104 atoms whose images lie 9.8 Å apart. There, at one mean-value k-point, away from Γ, VASP relaxed nine defect structures with PBEsol, and then, with r²SCAN, the best at each charge that the defect held. A relaxation stops, often at its first step in the second functional, once it is predicted to gain under 4 meV more in the first or 8 meV in the second, and that gain is counted. One that runs out of steps may have up to 50 meV left. The size correction (after Kumagai and Oba) uses a static permittivity of 14 to 114 by axis.", "The band edges are HSE06's, by our DFT code, 3.2 eV apart. Aligned by the mean electrostatic potential, HSE06's valence-band top lies 0.69 eV below r²SCAN's, and its conduction-band bottom 0.34 eV above r²SCAN's, whose gap is 2.19 eV with the supercell's settings. These values leave out spin–orbit coupling, which narrows the ground state's gap by 0.02 eV. Unless it is said below, a deep level stays put while those edges move, so its depth changes by that edge's shift.", "Only the nearest neighbours are listed, so longer bonds may be left out.", "The remaining notes are on the crystal's structure and ground state.", "The gap in r²SCAN is typically 20 to 30% too narrow, by our tests."], "caution": "Some of these results are doubtful; see the notes after them.", "values": {"stable_charges": null, "transition_levels": null, "formation_energy_with_fermi_level_at_valence_band_top_eV": null, "formation_energy_with_fermi_level_in_mid_gap_eV": null}, "structure": {"cell": {"a": 4.91, "b": 8.693, "c": 16.613}, "sites": [["Na", "4a", 0.18, 0.0179, 0.3908], ["W", "4a", 0.1116, 0.1091, 0.6547], ["W", "4a", 0.1389, 0.6178, 0.4567], ["As", "4a", 0.1308, 0.2292, 0.2293], ["O", "4a", 0.0131, 0.2709, 0.1381], ["O", "4a", 0.048, 0.7514, 0.8991], ["O", "4a", 0.1048, 0.649, 0.7457], ["O", "4a", 0.1048, 0.7521, 0.1965], ["O", "4a", 0.1295, 0.4466, 0.8708], ["O", "4a", 0.1356, 0.9726, 0.0822], ["O", "4a", 0.1542, 0.2028, 0.9781], ["O", "4a", 0.2195, 0.4987, 0.0285], ["O", "4a", 0.2206, 0.0453, 0.2437]], "relaxed_in": "r²SCAN", "starting_structure": "a calculated one from the Materials Project"}, "ground_state": {"method": "r²SCAN", "program": "our DFT code", "energy_above_hull_meV_per_atom": 0, "magnetic_order": "none"}, "notes_on_the_results": {"notes": ["The defect's levels aren't settled, since at a charge of 0 a run didn't finish or didn't settle.", "The study goes on without counting those runs of the defect, so none of the numbers below is settled. As the Fermi level rises through the gap, the defect's charge goes from 0 to −1. (0/−1) lies 0.88 eV above the valence-band top and 2.34 eV below the conduction-band bottom: its hole traps itself on a single O (one with 1 Na, 1 Si and 1 W neighbours). That comes from the closed shell's own orbital, counted from the band edge, which avoids the self-interaction that spreads such a carrier. This level moves with that edge, so HSE06's shift is no part of its depth. A missing state could only deepen the acceptor level.", "At a charge of −1, it has 4 O at 1.60 to 1.65 Å, where As had 4 O at 1.66 to 1.70 Å. At a charge of 0 the defect has the trapped hole. 76% of its orbital is on one O, with 7% on another O nearby. The first O's bond to Si, of 1.61 Å, lengthens by 0.06 Å, its bond to W, of 2.05 Å, lengthens by 0.26 Å, and its bond to Na, of 2.43 Å, lengthens by 0.09 Å.", "Formation energy, not settled: 1.37 eV with the Fermi level in mid-gap (2.10 eV at the valence-band top and −0.24 eV at the conduction-band bottom), under the conditions of growth that favour the defect most, with chemical potentials, counted from the elements at 0 K, of −6.86 eV for Si and −1.81 eV for As, in equilibrium with O₂ gas at 1000 K and 1 bar, solid SiO₂ from the Materials Project and solid Na₂W₄O₁₃ from the Materials Project. Where the energy is below zero, the defect would form until it had moved the Fermi level.", "At a charge of 0 the defect can capture an electron from the conduction-band bottom, which frees 2.34 eV. Its luminescence isn't settled, since its levels aren't, so these numbers are only for information. The atoms then move, by 3.5 amu^½ Å in mass-weighted distance, and give 1.31 eV to phonons, so the emission peaks at 1.03 eV. Of that relaxation, 0.38 eV is the correction for the cell's size, mostly for the ions' polarisation beyond it. The motion and its forces are only those within the cell. By the forces that set off that motion, the phonons' mean energy is 68 meV, and so the Huang–Rhys factor is 19. That makes the band 0.70 eV wide at half its height in the cold, and 0.75 eV at 300 K. The two states' parabolas cross 0.20 eV up, which is the classical barrier to capture without light. Any error in HSE06's gap passes into these energies.", "At a charge of 0 at least one starting structure didn't settle, or rearranged the whole cell, and is left out."]}, "run_times": {"this_property": ["Our DFT code, r²SCAN single point (52 atoms, 12 k-points): 44 s on 4 vCPUs (AMD EPYC).", "Our DFT code, HSE06 single point (52 atoms, 18 k-points): 5.4 min on 32 vCPUs (AMD EPYC).", "Our DFT code, r²SCAN single point with band energies (52 atoms, 30 k-points, bands at 4 k-points): 25 s on 16 vCPUs (AMD EPYC).", "Our DFT code, r²SCAN DFPT Γ-point phonons, permittivity and Born charges with their ground state (52 atoms, 30 k-points, further k-points of its own for the field's response): 9.4 min on 16 vCPUs (AMD EPYC).", "pydefect, finite-size charge corrections, 17 runs: 2 to 6 s each on 4 vCPUs, summing to 46 s.", "Its runs, timed or not, include those on the perfect crystal, and any on an element, but not those behind its hull of competing phases."]}}